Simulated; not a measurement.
{"material": "amorphous Si₀.₈Al₀.₂O₁.₉ on monolayer WS₂", "family": "amorphous insulators on monolayer channels", "design": {"channel": "WS2", "host": "Si", "guest": "Al", "share": 0.2, "nitrogen": 0}, "what": "one periodic stack of amorphous Si₀.₈Al₀.₂O₁.₉ and monolayer WS₂, with two interfaces", "formula": "Al8W12H8O80S24Si32", "method": "A stack is periodic, with one perfect trigonal prismatic sheet of 12 formula units between the two faces of a film of the insulator. The film was melted and quenched alone by the learned potential PET-MAD, with every mass set to 25 u, and four hydrogens on each face, which extra anions balance (two H₂O in an oxide). Restraints kept it within 21 Å, the anions apart, and each hydrogen on an anion near its face. That potential, with D3's dispersion, laid the sheet on the film and set the stack's height. Then r²SCAN+rVV10 relaxed its atoms for up to about eight steps at Γ, and r²SCAN at one other k-point lined up the sheet and the film's middle by the potentials at their atoms. The insulator's edges are medians over 6 cells of the glass alone, which PET-MAD quenched and r²SCAN relaxed. They are from PBE0 with 1/ε∞ of exact exchange, in one snapshot of PET-MAD's zero-point and 300 K vibrations. The sheet is cut from the 2H crystal, as r²SCAN+rVV10 relaxes that. Its edges are the free sheet's in HSE06, each moved as spin–orbit coupling moves r²SCAN's. The code is our DFT code, but for the crystal, the spin–orbit shifts and the glass's ε∞, which are VASP's.", "check_against_measurements": {"summary": "This method failed its check, against 20 barriers for holes by photoemission on MoS₂ and WS₂ of one or more layers. A change of insulator was 1.31 eV off (root mean square), where 0.5 was allowed and predicting no change gives 1.28. The values were 1.0 eV off, and the worst, one each of TiO₂ and ZnO, 2.5 eV. Three changes of channel on silica were 0.95 eV off, against 0.57. Six conduction edges by internal photoemission were from 0.4 eV too low to 1.4 eV too high. These figures are from before hydrogen was tethered to the anions in the melt. The channel's gap, which the barrier for electrons subtracts, is unchecked, as are the density, the permittivity and the bonds.", "properties": {}}, "caveats": ["The barriers rest on the dipoles of the film's faces, which the potential and the assumed amount of hydrogen set, and the standard errors leave that out. The potential feels no long-range field, and nothing keeps a film unpolarised. So a stack's barriers are for the film's middle, between faces whose own can differ by 2 eV. An insulator that is grown on a sheet may meet it quite differently, and its screening of the sheet's gap isn't included.", "A stack has a gap if r²SCAN gives it over 0.3 eV at its one k-point. The others are averaged in, and the mean is unsound if they are the majority.", "By our own rule, a cell is partly crystallised if its cations' strongest Bragg peak is over half a perfect crystal's. Glassy ones have 0.15 to 0.4 of it, and some lie between.", "The hybrid's gaps of these glasses can miss those of real films by about 2 eV either way. Silica's is 9.9 eV against a measured 8.9 (Afanas'ev and Stesmans, 2000).", "The quick quench leaves defects in some films, such as molecules of water, or silicon with under four anions."], "against_photoemission": "This very pair wasn't compared. In the check's SiO₂ on monolayer WS₂, the barrier for holes is 0.97 eV above one group's measured value. In the check's SiO₂ on multilayer WS₂, the insulator's conduction edge over the channel's valence edge is 0.59 eV above one group's measured value, and the barrier for holes is 0.85 eV above one group's measured value. This design may miss by another amount.", "this_stack": {"electron_barrier_ev": 2.346, "hole_barrier_ev": 4.541, "r2scan_gap_at_one_k_point_ev": 2.503}, "mean_of_all_stacks": {"electron_barrier_ev": 2.526, "hole_barrier_ev": 4.361, "percent_with_a_gap": 93.75}, "partly_crystallised": false, "strongest_bragg_peak_of_the_cations": 0.18, "closest_pair_across_without_hydrogen": {"atoms": "S–O", "angstrom": 3.11}, "hydrogens_on_no_anion": 0, "oxygens_with_two_or_more_hydrogens": 1, "silicons_with_under_four_anions": 0, "quench_ps": 13.8, "structure_from_learned_potential": {"lattice_angstrom": [[10.97, 0.0, 0.0], [-5.485, 9.5, 0.0], [0.0, 0.0, 26.875]], "sites_fractional": [["W", 0.1512, 0.6625, 0.0557], ["S", 0.8182, 0.3306, 0.9984], ["S", 0.8182, 0.3301, 0.1145], ["W", 0.3186, 0.9968, 0.0561], ["S", 0.9839, 0.6627, 0.9979], ["S", 0.9858, 0.6641, 0.1142], ["W", 0.1515, 0.1634, 0.0562], ["S", 0.8186, 0.8295, 0.9978], ["S", 0.8184, 0.8309, 0.1137], ["W", 0.3182, 0.4965, 0.056], ["S", 0.9859, 0.1642, 0.9978], ["S", 0.9847, 0.1629, 0.1142], ["W", 0.4851, 0.83, 0.0555], ["S", 0.1517, 0.496, 0.9977], ["S", 0.1523, 0.4973, 0.1142], ["W", 0.4849, 0.3298, 0.0566], ["S", 0.152, 0.9966, 0.998], ["S", 0.1518, 0.9964, 0.1141], ["W", 0.6518, 0.6637, 0.056], ["S", 0.319, 0.3301, 0.9982], ["S", 0.3184, 0.3306, 0.1144], ["W", 0.8188, 0.9973, 0.0557], ["S", 0.4849, 0.6627, 0.9977], ["S", 0.4858, 0.6644, 0.1135], ["W", 0.6517, 0.1633, 0.0562], ["S", 0.3182, 0.8301, 0.9976], ["S", 0.3178, 0.8293, 0.1133], ["W", 0.8185, 0.4972, 0.0566], ["S", 0.4856, 0.164, 0.9983], ["S", 0.485, 0.1628, 0.1144], ["W", 0.9852, 0.8299, 0.0561], ["S", 0.6513, 0.4963, 0.999], ["S", 0.6515, 0.4978, 0.1145], ["W", 0.9854, 0.3299, 0.0563], ["S", 0.6518, 0.9973, 0.9977], ["S", 0.6516, 0.9963, 0.1136], ["Si", 0.3897, 0.4887, 0.709], ["O", 0.7154, 0.3751, 0.4381], ["O", 0.3261, 0.5973, 0.8481], ["Si", 0.0729, 0.57, 0.5669], ["Si", 0.8924, 0.7572, 0.8137], ["O", 0.7343, 0.8497, 0.4621], ["Si", 0.0139, 0.2836, 0.7573], ["Si", 0.3745, 0.1443, 0.5036], ["O", 0.9294, 0.1839, 0.487], ["O", 0.1057, 0.8945, 0.4107], ["Si", 0.355, 0.2095, 0.6812], ["O", 0.134, 0.8894, 0.5967], ["Si", 0.0313, 0.6796, 0.731], ["O", 0.1767, 0.5634, 0.2898], ["O", 0.0192, 0.9536, 0.49], ["O", 0.763, 0.9624, 0.5439], ["Si", 0.0727, 0.4918, 0.4556], ["O", 0.9117, 0.7906, 0.6548], ["O", 0.2768, 0.5338, 0.6955], ["O", 0.9638, 0.62, 0.277], ["O", 0.4925, 0.0431, 0.2981], ["O", 0.2973, 0.8215, 0.4358], ["O", 0.0557, 0.514, 0.8641], ["O", 0.4526, 0.076, 0.3892], ["O", 0.7596, 0.9757, 0.7895], ["O", 0.5744, 0.9427, 0.4371], ["O", 0.5811, 0.107, 0.7916], ["O", 0.6708, 0.2904, 0.718], ["O", 0.5479, 0.5087, 0.5673], ["O", 0.2764, 0.1325, 0.4573], ["O", 0.0676, 0.1327, 0.416], ["O", 0.4011, 0.113, 0.7147], ["O", 0.3913, 0.5032, 0.3037], ["O", 0.5156, 0.2948, 0.5046], ["O", 0.4343, 0.0374, 0.4892], ["Al", 0.626, 0.8929, 0.4996], ["Si", 0.135, 0.7642, 0.4093], ["O", 0.9527, 0.9215, 0.8247], ["O", 0.028, 0.0606, 0.5818], ["Si", 0.0323, 0.7636, 0.6325], ["O", 0.7995, 0.9588, 0.6484], ["O", 0.9519, 0.6855, 0.8521], ["O", 0.8233, 0.0925, 0.3941], ["O", 0.4657, 0.7853, 0.5212], ["Si", 0.7734, 0.4396, 0.742], ["O", 0.1424, 0.7253, 0.353], ["O", 0.994, 0.4396, 0.5167], ["Si", 0.3412, 0.6042, 0.2788], ["Al", 0.8539, 0.8814, 0.5134], ["O", 0.8378, 0.4594, 0.7988], ["O", 0.4802, 0.9302, 0.2134], ["Si", 0.6469, 0.6335, 0.756], ["O", 0.6206, 0.0364, 0.7138], ["O", 0.7053, 0.7572, 0.7159], ["O", 0.0277, 0.2935, 0.6978], ["O", 0.682, 0.565, 0.291], ["Si", 0.679, 0.3495, 0.4962], ["Si", 0.5531, 0.4633, 0.6254], ["O", 0.3307, 0.319, 0.7153], ["Si", 0.447, 0.9797, 0.4351], ["O", 0.7078, 0.7966, 0.3606], ["Si", 0.9224, 0.0067, 0.7818], ["Si", 0.5071, 0.1644, 0.336], ["Si", 0.7227, 0.5792, 0.564], ["O", 0.6667, 0.2978, 0.347], ["O", 0.7234, 0.5303, 0.6226], ["O", 0.9419, 0.7443, 0.7573], ["Si", 0.9585, 0.1907, 0.4265], ["O", 0.4982, 0.54, 0.6625], ["Si", 0.7048, 0.4303, 0.3844], ["O", 0.124, 0.4252, 0.7858], ["O", 0.0084, 0.3588, 0.4182], ["O", 0.1463, 0.3322, 0.8768], ["Si", 0.1681, 0.4661, 0.8443], ["O", 0.1819, 0.6984, 0.535], ["Si", 0.125, 0.6798, 0.2954], ["Al", 0.3088, 0.7138, 0.4939], ["O", 0.7361, 0.4259, 0.2276], ["Al", 0.4904, 0.4242, 0.3158], ["Si", 0.8398, 0.869, 0.6836], ["O", 0.8513, 0.7128, 0.2164], ["O", 0.4373, 0.7713, 0.2948], ["O", 0.5775, 0.4749, 0.3756], ["O", 0.8498, 0.2317, 0.7682], ["O", 0.7277, 0.2381, 0.514], ["O", 0.9174, 0.5236, 0.7088], ["O", 0.6738, 0.4622, 0.8936], ["O", 0.1209, 0.7612, 0.6826], ["Si", 0.8814, 0.2605, 0.5277], ["Si", 0.1638, 0.0492, 0.5943], ["O", 0.2402, 0.8225, 0.2661], ["Si", 0.4128, 0.894, 0.2688], ["O", 0.674, 0.5088, 0.7389], ["O", 0.1046, 0.6577, 0.78], ["O", 0.4772, 0.5688, 0.7597], ["Al", 0.1262, 0.4391, 0.6627], ["Al", 0.7141, 0.9138, 0.4037], ["O", 0.2934, 0.1232, 0.555], ["O", 0.0415, 0.6173, 0.4398], ["O", 0.122, 0.4895, 0.604], ["Si", 0.9879, 0.5726, 0.8246], ["O", 0.9479, 0.9741, 0.7259], ["O", 0.2358, 0.5521, 0.4638], ["Si", 0.55, 0.1322, 0.7322], ["O", 0.0398, 0.1697, 0.7881], ["O", 0.7212, 0.6824, 0.8109], ["O", 0.8119, 0.7396, 0.5507], ["O", 0.8935, 0.224, 0.5837], ["O", 0.4263, 0.2435, 0.315], ["Al", 0.8701, 0.0559, 0.5958], ["O", 0.768, 0.4943, 0.5257], ["O", 0.9823, 0.62, 0.6], ["O", 0.8325, 0.5884, 0.3735], ["Si", 0.1133, 0.0279, 0.4431], ["Si", 0.706, 0.0787, 0.7682], ["O", 0.3578, 0.6047, 0.218], ["Al", 0.7217, 0.6523, 0.353], ["Si", 0.8108, 0.5803, 0.2531], ["O", 0.4769, 0.2989, 0.6405], ["O", 0.2148, 0.1122, 0.6503], ["H", 0.7763, 0.7185, 0.2001], ["H", 0.2768, 0.5408, 0.1987], ["H", 0.7849, 0.4036, 0.2026], ["H", 0.4521, 0.8463, 0.194], ["H", 0.6465, 0.4972, 0.8654], ["H", 0.7706, 0.5334, 0.8988], ["H", 0.388, 0.6038, 0.8213], ["H", 0.1117, 0.2469, 0.8575]]}, "structure_after_r2scan": {"lattice_angstrom": [[10.97, 0.0, 0.0], [-5.485, 9.5, 0.0], [0.0, 0.0, 26.875]], "sites_fractional": [["W", 0.1676, 0.7036, 0.0483], ["S", 0.834, 0.3707, 0.9904], ["S", 0.8344, 0.3703, 0.1071], ["W", 0.3343, 0.0372, 0.0486], ["S", 0.0004, 0.7034, 0.9902], ["S", 0.002, 0.704, 0.1071], ["W", 0.1675, 0.2038, 0.0486], ["S", 0.8344, 0.8704, 0.9904], ["S", 0.8345, 0.8708, 0.1072], ["W", 0.3345, 0.537, 0.0485], ["S", 0.0006, 0.2034, 0.9902], ["S", 0.001, 0.2037, 0.107], ["W", 0.5008, 0.8707, 0.0484], ["S", 0.1678, 0.5366, 0.9901], ["S", 0.1678, 0.5371, 0.1069], ["W", 0.501, 0.3704, 0.0488], ["S", 0.1674, 0.037, 0.9902], ["S", 0.1677, 0.0372, 0.107], ["W", 0.6678, 0.7041, 0.0488], ["S", 0.3349, 0.3703, 0.9902], ["S", 0.3341, 0.3704, 0.1071], ["W", 0.8342, 0.0372, 0.0487], ["S", 0.5013, 0.7039, 0.9901], ["S", 0.501, 0.7045, 0.1068], ["W", 0.6671, 0.2036, 0.0487], ["S", 0.3341, 0.8706, 0.9899], ["S", 0.3335, 0.8699, 0.1067], ["W", 0.8345, 0.5376, 0.049], ["S", 0.5009, 0.2039, 0.9903], ["S", 0.5006, 0.2034, 0.1072], ["W", 0.0011, 0.8702, 0.0488], ["S", 0.6679, 0.5377, 0.9908], ["S", 0.6674, 0.5374, 0.1074], ["W", 0.0011, 0.3702, 0.0486], ["S", 0.6678, 0.0376, 0.9901], ["S", 0.6674, 0.037, 0.107], ["Si", 0.3764, 0.4779, 0.7091], ["O", 0.7111, 0.3602, 0.4422], ["O", 0.2931, 0.5998, 0.8552], ["Si", 0.0719, 0.5652, 0.5699], ["Si", 0.8701, 0.7403, 0.8174], ["O", 0.7487, 0.8504, 0.4676], ["Si", 0.9979, 0.2707, 0.7609], ["Si", 0.3756, 0.1321, 0.5045], ["O", 0.9369, 0.1783, 0.4909], ["O", 0.1142, 0.8882, 0.4096], ["Si", 0.3431, 0.2024, 0.6781], ["O", 0.135, 0.8789, 0.6031], ["Si", 0.0147, 0.6639, 0.7361], ["O", 0.1885, 0.5564, 0.2899], ["O", 0.0268, 0.9411, 0.4896], ["O", 0.7593, 0.9578, 0.5482], ["Si", 0.0742, 0.4849, 0.4587], ["O", 0.9068, 0.7824, 0.6583], ["O", 0.2602, 0.5197, 0.6978], ["O", 0.9749, 0.6152, 0.279], ["O", 0.5053, 0.0348, 0.2993], ["O", 0.3011, 0.8118, 0.4385], ["O", 0.0202, 0.483, 0.8669], ["O", 0.458, 0.0625, 0.3903], ["O", 0.7407, 0.9633, 0.7903], ["O", 0.5778, 0.9292, 0.4401], ["O", 0.5622, 0.0957, 0.7891], ["O", 0.6545, 0.2792, 0.716], ["O", 0.5472, 0.5098, 0.5666], ["O", 0.2841, 0.1251, 0.4567], ["O", 0.0735, 0.1275, 0.4186], ["O", 0.3871, 0.1003, 0.7092], ["O", 0.4011, 0.4943, 0.3051], ["O", 0.5159, 0.2817, 0.5111], ["O", 0.4392, 0.0284, 0.4906], ["Al", 0.6285, 0.8791, 0.5029], ["Si", 0.1407, 0.7556, 0.4105], ["O", 0.9296, 0.9045, 0.8292], ["O", 0.0078, 0.0251, 0.5774], ["Si", 0.0269, 0.7523, 0.6377], ["O", 0.8006, 0.955, 0.6527], ["O", 0.9203, 0.6613, 0.8562], ["O", 0.8271, 0.0839, 0.3983], ["O", 0.4673, 0.7722, 0.5239], ["Si", 0.7547, 0.4253, 0.7426], ["O", 0.1509, 0.711, 0.3553], ["O", 0.9947, 0.4338, 0.5197], ["Si", 0.3534, 0.5966, 0.2795], ["Al", 0.8726, 0.8916, 0.5209], ["O", 0.8095, 0.4397, 0.8005], ["O", 0.4903, 0.9198, 0.2144], ["Si", 0.6309, 0.6209, 0.7568], ["O", 0.6097, 0.0269, 0.7125], ["O", 0.6934, 0.7452, 0.7166], ["O", 0.0133, 0.2787, 0.7012], ["O", 0.6929, 0.5567, 0.2941], ["Si", 0.6798, 0.3405, 0.5008], ["Si", 0.5438, 0.4596, 0.6247], ["O", 0.3207, 0.3083, 0.7145], ["Si", 0.4524, 0.9685, 0.4368], ["O", 0.718, 0.7855, 0.3663], ["Si", 0.9041, 0.9928, 0.7861], ["Si", 0.5163, 0.1538, 0.3375], ["Si", 0.7217, 0.5769, 0.5657], ["O", 0.6752, 0.2857, 0.3507], ["O", 0.7146, 0.5252, 0.6246], ["O", 0.9252, 0.7298, 0.7615], ["Si", 0.963, 0.1837, 0.4299], ["O", 0.4821, 0.5306, 0.6616], ["Si", 0.7092, 0.4175, 0.3877], ["O", 0.1087, 0.4125, 0.7891], ["O", 0.0094, 0.351, 0.4217], ["O", 0.1471, 0.329, 0.8793], ["Si", 0.1471, 0.4546, 0.8479], ["O", 0.1832, 0.6929, 0.5383], ["Si", 0.1361, 0.6718, 0.2967], ["Al", 0.3101, 0.7051, 0.4976], ["O", 0.7464, 0.4223, 0.229], ["Al", 0.4998, 0.415, 0.3174], ["Si", 0.8336, 0.8589, 0.6876], ["O", 0.8604, 0.7095, 0.2197], ["O", 0.4482, 0.7631, 0.2961], ["O", 0.5837, 0.4634, 0.3778], ["O", 0.8329, 0.2207, 0.7699], ["O", 0.7328, 0.2327, 0.5192], ["O", 0.9024, 0.5104, 0.7117], ["O", 0.5988, 0.3995, 0.8857], ["O", 0.1097, 0.7464, 0.6886], ["Si", 0.8868, 0.2543, 0.5313], ["Si", 0.154, 0.0321, 0.5931], ["O", 0.252, 0.817, 0.2691], ["Si", 0.4244, 0.8856, 0.2699], ["O", 0.6573, 0.4963, 0.7388], ["O", 0.0801, 0.6369, 0.786], ["O", 0.4625, 0.5563, 0.7595], ["Al", 0.1091, 0.4244, 0.6659], ["Al", 0.7227, 0.9044, 0.4083], ["O", 0.2823, 0.1027, 0.5537], ["O", 0.0457, 0.6118, 0.4429], ["O", 0.1177, 0.4826, 0.6072], ["Si", 0.9576, 0.5497, 0.8288], ["O", 0.9376, 0.9601, 0.7313], ["O", 0.2361, 0.5426, 0.4682], ["Si", 0.5349, 0.12, 0.7294], ["O", 0.0198, 0.1559, 0.7928], ["O", 0.7003, 0.6681, 0.8121], ["O", 0.8163, 0.7375, 0.5538], ["O", 0.9044, 0.2194, 0.5872], ["O", 0.4372, 0.2345, 0.3166], ["Al", 0.8651, 0.0467, 0.5995], ["O", 0.7667, 0.4887, 0.5285], ["O", 0.9782, 0.6121, 0.603], ["O", 0.8387, 0.5748, 0.3776], ["Si", 0.1198, 0.0194, 0.443], ["Si", 0.6894, 0.0675, 0.7681], ["O", 0.3774, 0.6018, 0.2191], ["Al", 0.7299, 0.6408, 0.3563], ["Si", 0.8217, 0.5755, 0.2552], ["O", 0.4649, 0.2931, 0.6376], ["O", 0.2, 0.1138, 0.6465], ["H", 0.7851, 0.7166, 0.2044], ["H", 0.3107, 0.5254, 0.1988], ["H", 0.7918, 0.4009, 0.2026], ["H", 0.4703, 0.837, 0.1955], ["H", 0.6036, 0.39, 0.8502], ["H", 0.6873, 0.4828, 0.8927], ["H", 0.3767, 0.6043, 0.8419], ["H", 0.1044, 0.2385, 0.8631]]}, "definitions": "The barrier for holes is the channel's valence edge less the insulator's, and that for electrons is the insulator's conduction edge less the channel's. By our own rule, the glass's valence edge passes over one filled level for every 20 anions, which in oxides usually puts it 0.2 to 0.7 eV under the highest, and with nitrogen can put it further. Its conduction edge passes over up to as many empty levels that are spread over fewer than ten atoms.", "run_times": ["r²SCAN and HSE06 on the channel in our DFT code, 2 runs (3 to 12 atoms): 22 to 28 s each on 16 vCPUs (AMD EPYC, Intel Xeon).", "melt, quench and vibrations of the glass with PET-MAD, 6 runs (116 atoms): 2,184 to 2,346 s each on 4 vCPUs (AMD EPYC).", "r²SCAN relaxation of the glass in our DFT code, 6 runs (116 atoms): 107 to 225 s each on 16 vCPUs (AMD EPYC, Intel Xeon).", "levels of the glass in our DFT code, once with HSE06 and twice with dielectric-dependent PBE0, 6 runs (116 atoms): 189 to 423 s each on 16 vCPUs (AMD EPYC).", "melt and quench of the film with PET-MAD, 16 runs (128 atoms): 1,757 to 4,243 s each on 4 vCPUs (AMD EPYC).", "relaxation of the sheet on the film with PET-MAD and D3, 16 runs (164 atoms): 246 to 964 s each on 4 vCPUs (AMD EPYC, Intel Xeon).", "r²SCAN+rVV10 relaxation of the stack in our DFT code, 16 runs (164 atoms): 51 to 255 s each on 16 vCPUs (AMD EPYC, Intel Xeon)."]}